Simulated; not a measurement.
{"formula": "Pt8Cu2Sn", "space_group": "C2/m", "property": "Bader charges", "method": {"name": "r²SCAN, with Bader's analysis of the density", "program": "our DFT code", "known_error": "In our tests on over 100 crystals, our DFT code's and VASP's mean charges of an element differed by 0.01 e in the median, and by about 0.3 e at most, in perchlorates, where our DFT code's match a calculation with all the electrons."}, "notes": ["Sites are numbered by element in the order of the structure's list, and are given only where an element's atoms differ by 0.05 e or more.", "A Bader charge is not an oxidation state: in a salt it's usually smaller, and in an alloy it also counts how the atoms share the space.", "Our own script averages the atoms' charges, and gives any maximum of the density on a bond between two like atoms of a non-metal or metalloid to those atoms.", "Electrons between the atoms, as in an electride, count as an atom's unless the density has a maximum there.", "The values leave out spin–orbit coupling."], "structure": {"cell": {"a": 14.046, "b": 3.962, "c": 6.183, "beta": 105.55}, "sites": [["Pt", "4i", 0.0966, 0, 0.4557], ["Pt", "4i", 0.183, 0, 0.917], ["Pt", "4i", 0.357, 0, 0.8014], ["Pt", "4i", 0.4503, 0, 0.2769], ["Cu", "4i", 0.2729, 0, 0.3637], ["Sn", "2a", 0, 0, 0]], "relaxed_in": "r²SCAN", "starting_structure": "a calculated one from the Alexandria database"}, "values": {"mean_charges_e": {"Pt": -0.27, "Cu": 0.44, "Sn": 1.26}, "charges_of_unlike_sites_e": {"Pt1": -0.25, "Pt2": -0.24, "Pt3": -0.31, "Pt4": -0.26}, "mean_basin_volumes_Å3": {"Pt": 16.5, "Cu": 10.3, "Sn": 13.1}}, "ground_state": {"method": "r²SCAN", "program": "our DFT code", "energy_above_hull_meV_per_atom": 56, "magnetic_order": "none"}, "run_times": {"this_property": ["Our DFT code, r²SCAN single point with Bader charges (11 atoms, 600 k-points): 33 s on 16 vCPUs (Intel Xeon)."]}}